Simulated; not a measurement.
{"formula": "Ba2Rh5Si4", "space_group": "Fmmm", "property": "orbital make-up of the electronic states", "method": {"name": "r²SCAN, with Löwdin's projections of the states", "program": "our DFT code", "known_error": "In our tests on 61 crystals, our DFT code and VASP agreed within 0.05 eV on a centre and 1 point on a share nine times in ten, but another choice of orbitals often changes a share by 10 to 60% of itself, and typically moves a centre by 0.1 eV, or by 0.3 for an early metal's d and 0.7 for a metal's p."}, "notes": ["Our DFT code projects the states on free atoms' orbitals, made orthogonal by Löwdin's method, and our own script averages over energy, so counts and shares are approximate.", "A shell's centre is the mean energy of the middle 80% of its filled states, over all its element's atoms, and its marks are the means around their 10% and 90% points. Its count includes its share of the bonds, so a formally empty shell has one too.", "Energies are from the Fermi level, and states are counted down to −12 eV, or −17 for Ba 5p and Si 3p. A shell may have gaps between its marks, so its centre is a mean and needn't be a level. Weight in a distant band can pull a mark far out, and the centre too.", "Densities of states are of both spins, and are converged to about 5%, except beside narrow peaks and in dips. Those at the Fermi level are averaged over about 0.1 eV, so beside a steep edge they take in its tail.", "The rest of the states lies in shells that aren't named, such as most elements' outer s, or in no orbital, as between the atoms. Most metals' empty p shells aren't projected on, so their neighbours' counts and shares take in part of that weight.", "The empty d shell of Ba is projected on for the shares, and not for the counts.", "The d shell of Ba is wide enough to take in part of the neighbours' states, so its weight at the Fermi level can be too high.", "These states are calculated without spin–orbit coupling, which would split Ba 5p."], "structure": {"cell": {"a": 5.841, "b": 10.604, "c": 13.384}, "sites": [["Ba", "8i", 0, 0, 0.3662], ["Rh", "4a", 0, 0, 0], ["Rh", "8e", 0.25, 0.25, 0], ["Rh", "8f", 0.25, 0.25, 0.25], ["Si", "16m", 0, 0.1653, 0.1266]], "relaxed_in": "r²SCAN", "starting_structure": "a calculated one from the Alexandria database"}, "values": {"filled_shells": {"Ba 5p": {"electrons_per_atom": 6.0, "centre_eV": -13.5, "lower_mark_eV": -13.9, "upper_mark_eV": -12.0}, "Rh 4d": {"electrons_per_atom": 8.5, "centre_eV": -3.12, "lower_mark_eV": -5.4, "upper_mark_eV": -1.5}, "Si 3p": {"electrons_per_atom": 2.8, "centre_eV": -3.85, "lower_mark_eV": -6.3, "upper_mark_eV": -1.0}}, "states_at_the_fermi_level_per_eV_per_atom": 0.55, "mean_states_per_eV_per_atom_in_ranges_from_the_fermi_level": {"−1.5 to 0 eV": 0.39, "−0.3 to 0 eV": 0.38, "0 to 0.3 eV": 0.51, "0 to 1.5 eV": 0.56}, "shares_at_the_fermi_level_percent": {"Rh 4d": 40, "Si 3p": 28, "Ba 5d": 16, "the rest": 15}, "states_at_the_fermi_level_per_eV_per_atom_of_its_element": {"Ba 5d": 0.5, "Rh 4d": 0.49, "Si 3p": 0.42}}, "ground_state": {"method": "r²SCAN", "program": "our DFT code", "energy_above_hull_meV_per_atom": 60, "magnetic_order": "none"}, "notes_on_the_results": {"notes": ["Within 1.5 eV of the Fermi level the density of states, per eV and atom and averaged over about 0.1 eV, is highest (0.81) at +0.95 eV. Within 1.5 eV of the Fermi level it is lowest (0.24) at −0.65 eV."]}, "run_times": {"this_property": ["Our DFT code, r²SCAN single point with density of states, 2 runs (11 atoms, 8×8×8 k-mesh, 14×14×14 k-mesh for the density of states): 37 to 43 s each on 16 vCPUs (AMD EPYC).", "Of these, the runs added for the analysis of the shells (methods run: r²SCAN) used 11 vCPU-minutes.", "Of these, the runs added for the analysis of the Fermi level (methods run: r²SCAN) used 9.9 vCPU-minutes.", "A calculation may also rest on runs that weren't added for it."]}}